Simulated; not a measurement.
{"formula": "Sb2Te3", "space_group": "R-3m", "property": "sound speeds, the Debye temperature, and rough estimates of the thermal conductivity", "method": {"name": "Christoffel's equation for sound, starting from the crystal as relaxed in optB86b-vdW", "program": "VASP 6.6.1", "run_in": "optB86b-vdW", "by_quantity": ["Debye temperature, longitudinal speed of sound, transverse speed of sound: optB86b-vdW, from the elastic constants"], "in_general": "The elastic constants, from strained cells in the ground state's own method, give the speeds and the Debye temperature. Cahill's model gives the conductivity of a glass, and Slack's formula a rough one for the crystal, with no scattering calculated and the anharmonicity guessed from Poisson's ratio. In our test on 51 measured crystals, with r²SCAN's elastic constants, Slack's was typically off by a factor of 2.6, either way. The ground state's own program gives the stresses. Our own scripts fit the elastic constants to them, and apply the published formulas."}, "caution": "Some of these results are doubtful; see the notes after them.", "values": {"longitudinal_sound_speed_of_a_polycrystal_in_km/s": 3.18, "shear_sound_speed_of_a_polycrystal_in_km/s": 1.86, "Debye_mean_of_the_sound_speeds_in_km/s": 1.98, "highest_sound_speed_in_any_direction_in_km/s": 3.87, "lowest_sound_speed_in_any_direction_in_km/s": 1.43, "acoustic_impedance_of_a_polycrystal_in_MRayl": 20.3, "Debye_temperature_from_the_elastic_constants_in_K": 184, "least_lattice_thermal_conductivity_at_300_K_by_Cahill's_model_in_W/(m_K)": 0.37, "lattice_thermal_conductivity_at_300_K_by_Slack's_formula_in_W/(m_K)": null}, "structure": {"cell": {"a": 4.312, "c": 30.369}, "sites": [["Sb", "6c", 0, 0, 0.3986], ["Te", "3a", 0, 0, 0], ["Te", "6c", 0, 0, 0.2116]], "relaxed_in": "optB86b-vdW", "starting_structure": "a measured one from the Crystallography Open Database"}, "notes_on_the_results": {"notes": ["Sound, from the elastic constants by VASP's optB86b-vdW: in a polycrystal 3.18 km/s lengthwise and 1.86 in shear, from a bulk modulus of 35.0 GPa, a shear modulus of 22.1 GPa and a density of 6.38 g/cm³. Its acoustic impedance is 20.3 MRayl.", "The three waves' speeds in km/s are 3.44, 2.62 and 1.46 along a; 2.55, 2.13 and 2.13 along c. Over all directions they range from 1.43 to 3.87.", "Debye temperature: 184 K, from a mean speed of 1.98 km/s, which is over the single crystal's directions and weights the slowest waves most.", "Cahill's model gives 0.37 W/(m K) at 300 K for the conductivity that its lattice would have as a glass, which is roughly the least that it could have.", "In optB86b-vdW it is a metal, whose electrons carry and scatter heat, so Slack's estimate is left out.", "A strain moves atoms by up to 0.10 Å, so a constant may depend on the strain's size."]}, "run_times": {"this_calculation": ["The learned potential PET-OMat, finite-difference Hessian to precondition DFT's relaxation, 5 runs (5 atoms): 8 to 9 s each on 4 vCPUs, summing to 41 s.", "VASP, optB86b-vdW relaxation in a fixed cell for the elastic constants, 5 runs (5 atoms, 16×16×16 k-mesh): from 8.3 min (3 steps) to 74 min (4 steps) on 16 vCPUs, summing to 4.5 h.", "VASP, optB86b-vdW single point for the elastic constants (5 atoms, 16×16×16 k-mesh): 4.2 min on 16 vCPUs (Intel Xeon).", "Together these used 73 vCPU-hours."]}}